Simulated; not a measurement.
{"formula": "CsYCdS3", "space_group": "Cmcm", "property": "refractive index and optical absorption", "method": {"name": "r²SCAN+rVV10 by independent particles, moved to HSE06's gap, without excitons, local fields, phonons or spin–orbit coupling", "program": "dft", "known_error": "In our tests on 54 crystals with direct gaps over 1.2 eV, it missed the refractive index measured below the gap by 3% on average, while Abbe numbers were about a quarter too high, and absorption near the edge was often only half the measured."}, "notes": ["The onsets share the error of HSE06's gap. In our tests on 150 semiconductors to which it gave 1 to 4 eV, HSE06 missed the measured gap by 0.3 eV on average, and was up to about 1 eV too narrow in ionic ones.", "Coordinates of k are in the reciprocal axes of the conventional cell.", "The remaining notes are on the crystal's structure and ground state.", "The gap in r²SCAN+rVV10 is typically 20 to 30% too narrow, by our tests."], "structure": {"cell": {"a": 4.114, "b": 15.322, "c": 10.725}, "sites": [["Cs", "4c", 0, 0.2615, 0.25], ["Y", "4a", 0, 0, 0], ["Cd", "4c", 0, 0.5452, 0.25], ["S", "4c", 0, 0.9456, 0.25], ["S", "8f", 0, 0.3821, 0.544]], "relaxed_in": "r²SCAN+rVV10", "starting_structure": "a calculated one from the Alexandria database"}, "values": {"refractive_index_at_long_wavelengths": 2.17, "electronic_permittivity": 4.71, "refractive_index_at_589_nm": 2.26, "refractive_index_at_589_nm_by_polarisation": {"along a": 2.28, "along b": 2.19, "along c": 2.31}, "birefringence_at_long_wavelengths": 0.105, "birefringence_at_589_nm": 0.127, "abbe_number": 17, "onset_of_direct_absorption_at_1_per_μm_eV": 3.86, "onset_above_band_gap_eV": 0.09, "onset_of_direct_absorption_at_10_per_μm_eV": 4.25, "direct_absorption_at_589_nm_per_μm": 0, "efficiency_of_an_ideal_solar_cell_0.5_μm_thick_by_direct_absorption_percent": 0.1}, "ground_state": {"method": "r²SCAN+rVV10", "program": "dft", "energy_above_hull_meV_per_atom": 15, "magnetic_order": "none"}, "notes_on_the_results": {"notes": ["Every transition is moved up by 0.61 eV, which makes the least direct gap 3.84 eV, as in HSE06. The band gap in HSE06 is 3.77 eV, and without phonons nothing is absorbed between the two.", "The transition across r²SCAN+rVV10's least direct gap, at the zone-boundary point k = (0, 1, 0), is weak: its Kane energy 2|p|²/m is 0.98 eV, as a mean over polarisations (2.9 along a, 0.00 along b and 0.00 along c). The first transition at that point whose mean Kane energy is 1 eV or more lies 0.64 eV higher.", "Some polarisation reaches 1 per μm at 3.84 eV, and at 3.96 eV all of them do, a spread of 0.12 eV. By axis, it is first reached at 3.84 eV along a, 3.89 eV along b and 3.96 eV along c.", "Up to 11 eV, the mean ε₂, smoothed by 0.1 eV, has peaks of 7.3 at 5.1 eV and 7.2 at 5.9 eV."]}, "run_times": {"this_property": ["HSE06 single point with band energies (12 atoms, 20 k-points, bands at 5 k-points): 9 s on 16 vCPUs (AMD EPYC).", "r²SCAN+rVV10 single point with independent-particle optics (12 atoms, 81 k-points, 129 bands, k·p interpolation between the k-points): 2.4 min on 4 vCPUs (Intel Xeon).", "r²SCAN+rVV10 single point with independent-particle optics (12 atoms, 81 k-points, 1 k-point for the optics, 36 empty bands): 40 s on 4 vCPUs (Intel Xeon).", "Together these used 15 vCPU-minutes."]}}